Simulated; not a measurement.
{"formula": "TlPuO4", "space_group": "P2_1/c", "property": "Bader charges", "method": {"name": "r²SCAN+U (U = 1 eV on Pu), with Bader's analysis of the density", "program": "our DFT code", "known_error": "In our tests on over 100 crystals, our DFT code's and VASP's mean charges of an element differed by 0.01 e in the median, and by about 0.3 e at most, in perchlorates, where our DFT code's match a calculation with all the electrons."}, "notes": ["Sites are numbered by element in the order of the structure's list, and are given only where an element's atoms differ by 0.05 e or more.", "A Bader charge is not an oxidation state: in a salt it's usually smaller, and in an alloy it also counts how the atoms share the space.", "Our own script averages the atoms' charges, and gives any maximum of the density on a bond between two like atoms of a non-metal or metalloid to those atoms.", "The values leave out spin–orbit coupling.", "The remaining notes are on the crystal's structure and ground state.", "With spin–orbit coupling a gap in r²SCAN+U is usually too narrow, so it needn't be nearer the real one than the gap without.", "r²SCAN+U can choose the wrong magnetic order, or give one to a crystal that really has none."], "caution": "The crystal's structure or ground state is in some doubt; see the notes after the results.", "values": {"mean_charges_e": {"Tl": 0.87, "Pu": 2.79, "O": -0.91}, "charges_of_unlike_sites_e": {"O1": -0.87, "O2": -0.96}, "mean_basin_volumes_Å3": {"Tl": 28.3, "Pu": 13.6, "O": 14.7}}, "structure": {"cell": {"a": 6.217, "b": 5.861, "c": 5.532, "beta": 93.57}, "sites": [["Tl", "2a", 0, 0, 0], ["Pu", "2d", 0.5, 0, 0.5], ["O", "4e", 0.2236, 0.094, 0.5213], ["O", "4e", 0.4122, 0.6685, 0.7115]], "relaxed_in": "r²SCAN+U (U = 1 eV on Pu)", "starting_structure": "a calculated one from the Alexandria database"}, "ground_state": {"method": "r²SCAN+U", "program": "our DFT code", "energy_above_hull_meV_per_atom": 212, "magnetic_order": "antiferromagnetic"}, "notes_on_the_results": {"notes": ["The remaining notes are on the crystal's structure and ground state.", "The ground state's moments on plutonium are the spins alone, without the orbital moments that spin–orbit coupling brings. The real moments on plutonium, and their order, may be quite different, or they may vanish."]}, "run_times": {"this_property": ["Our DFT code, r²SCAN+U single point with Bader charges (12 atoms, 200 k-points, spin-polarised): 83 s on 16 vCPUs (Intel Xeon)."]}}